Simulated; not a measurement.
{"formula": "Mg2Pt9Au", "space_group": "P4/mmm", "property": "orbital make-up of the electronic states", "method": {"name": "r²SCAN, with Löwdin's projections of the states", "program": "our DFT code", "known_error": "In our tests on 61 crystals, our DFT code and VASP agreed within 0.05 eV on a centre and 1 point on a share nine times in ten, but another choice of orbitals often changes a share by 10 to 60% of itself, and typically moves a centre by 0.1 eV, or by 0.3 for an early metal's d and 0.7 for a metal's p."}, "notes": ["Our DFT code projects the states on free atoms' orbitals, made orthogonal by Löwdin's method, and our own script averages over energy, so counts and shares are approximate.", "A shell's centre is the mean energy of the middle 80% of its filled states, over all its element's atoms, and its marks are the means around their 10% and 90% points. Its count includes its share of the bonds, so a formally empty shell has one too.", "Energies are from the Fermi level, and states are counted down to −12 eV. A shell may have gaps between its marks, so its centre is a mean and needn't be a level. Weight in a distant band can pull a mark far out, and the centre too.", "Densities of states are of both spins, and are converged to about 5%, except beside narrow peaks and in dips. Those at the Fermi level are averaged over about 0.1 eV, so beside a steep edge they take in its tail.", "The rest of the states lies in shells that aren't named, such as most elements' outer s, or in no orbital, as between the atoms. Most metals' empty p shells aren't projected on, so their neighbours' counts and shares take in part of that weight.", "These states are calculated without spin–orbit coupling, which would split Au 5d and Pt 5d."], "values": {"filled_shells": {"Pt 5d": {"electrons_per_atom": 9.1, "centre_eV": -3.27, "lower_mark_eV": -5.8, "upper_mark_eV": -1.0}, "Au 5d": {"electrons_per_atom": 9.6, "centre_eV": -4.53, "lower_mark_eV": -6.4, "upper_mark_eV": -1.5}}, "states_at_the_fermi_level_per_eV_per_atom": 0.86, "mean_states_per_eV_per_atom_in_ranges_from_the_fermi_level": {"−1.5 to 0 eV": 1.01, "−0.3 to 0 eV": 0.71, "0 to 0.3 eV": 0.88, "0 to 1.5 eV": 0.39}, "shares_at_the_fermi_level_percent": {"Pt 5d": 81, "Au 5d": 2, "the rest": 17}, "states_at_the_fermi_level_per_eV_per_atom_of_its_element": {"Pt 5d": 0.92, "Au 5d": 0.24}}, "structure": {"cell": {"a": 3.934, "c": 11.92}, "sites": [["Mg", "2g", 0, 0, 0.3348], ["Pt", "1c", 0.5, 0.5, 0], ["Pt", "2e", 0, 0.5, 0.5], ["Pt", "2h", 0.5, 0.5, 0.3366], ["Pt", "4i", 0, 0.5, 0.1721], ["Au", "1a", 0, 0, 0]], "relaxed_in": "r²SCAN", "starting_structure": "a calculated one from the Alexandria database"}, "ground_state": {"method": "r²SCAN", "program": "our DFT code", "energy_above_hull_meV_per_atom": 25, "magnetic_order": "none"}, "notes_on_the_results": {"notes": ["Within 1.5 eV of the Fermi level the density of states, per eV and atom and averaged over about 0.1 eV, is highest (1.47) at −1.45 eV. Within 1.5 eV of the Fermi level it is lowest (0.13) at the upper end of that range."]}, "run_times": {"this_property": ["Our DFT code, r²SCAN single point with density of states (12 atoms, 243 k-points, 1,734-point k-mesh for the density of states): 17 s on 16 vCPUs (AMD EPYC)."]}}